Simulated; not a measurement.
{"material": "amorphous Si₅₂Al₃₄La₁₄ oxynitride with 10% N", "nominal_atomic_percent": {"Al": 12.7, "La": 5.23, "N": 6.26, "O": 56.37, "Si": 19.43}, "how_its_cells_were_made": "The learned potential PET-MAD-S 1.6 cooled 6 melts of about 99 atoms (starting temperature 3800 to 4300 K) at 84 to 94 K/ps, with its pressure corrected to DFT's, to 45% of their starting temperature, and then to 300 K in a few ps. VASP, in r²SCAN+rVV10 without spin, then relaxed each glass's atoms and volume at 0 K. Springs kept the hot anions from pairing. So fast a quench leaves more disorder than a real glass has, and the composition may really crystallise or unmix.", "cell": "Number 3 of 6. One cell's values scatter about the glass's.", "atoms_in_the_cell": {"Al": 13, "La": 5, "N": 6, "O": 56, "Si": 19}, "structure": {"method": "A learned potential's quench, last relaxed in r²SCAN+rVV10 by our DFT code.", "cubic_cell_side_angstrom": 10.841, "positions_angstrom": {"Al": [[2.25, 1.58, 3.03], [9.76, 2.64, 7.61], [10.73, 10.65, 9.52], [8.99, 10.26, 1.07], [2.53, 10.14, 9.99], [6.94, 6.26, 3.01], [6.16, 6.97, 0.05], [2.22, 4.05, 1.35], [3.55, 7.97, 4.72], [4.1, 2.58, 8.69], [1.28, 2.02, 5.72], [2.8, 10.61, 6.09], [9.11, 7.96, 9.79]], "La": [[0.72, 9.3, 4.02], [1.64, 7.69, 7.92], [7.31, 4.31, 10.02], [6.89, 0.78, 6.23], [5.75, 3.18, 2.62]], "N": [[0.79, 0.24, 5.94], [5.18, 5.94, 9.5], [3.28, 4.14, 8.32], [5.44, 10.1, 3.03], [5.16, 1.69, 4.72], [9.67, 1.15, 1.35]], "O": [[4.5, 10.36, 6.74], [8.18, 7.55, 6.17], [5.18, 2.37, 7.26], [10.19, 7.2, 0.06], [3.53, 0.93, 9.41], [6.8, 5.77, 1.25], [4.94, 0.05, 0.51], [7.58, 7.19, 9.88], [2.88, 1.66, 6.5], [7.12, 7.97, 3.13], [7.68, 1.98, 3.31], [9.4, 9.74, 10.2], [3.38, 4.23, 0.06], [9.17, 1.55, 6.3], [3.06, 6.33, 4.38], [8.78, 3.46, 8.67], [9.9, 7.75, 8.24], [7.66, 5.5, 4.5], [1.18, 9.76, 8.82], [9.23, 9.88, 6.93], [0.26, 3.28, 6.57], [3.04, 0.17, 4.34], [7.23, 9.91, 5.01], [3.45, 6.63, 1.76], [0.13, 4.99, 4.34], [2.6, 9.07, 0.55], [1.56, 2.6, 4.19], [9.46, 5.27, 6.47], [1.12, 0.28, 2.53], [2.4, 6.39, 9.56], [5.89, 10.6, 8.86], [1.01, 0.43, 10.73], [7.32, 10.28, 1.09], [1.54, 5.44, 6.56], [2.52, 8.83, 5.88], [3.34, 4.18, 2.7], [9.6, 3.62, 2.54], [1.02, 7.65, 2.11], [5.35, 5.49, 3.35], [2.92, 8.71, 3.21], [6.75, 5.68, 7.14], [7.57, 2.95, 0.99], [1.53, 2.41, 1.46], [5.52, 2.31, 9.84], [5.48, 8.36, 0.79], [4.05, 6.31, 7.02], [9.64, 6.33, 2.53], [5.23, 8.15, 4.93], [3.62, 9.14, 8.92], [10.38, 1.04, 8.3], [9.76, 8.99, 2.06], [0.84, 4.99, 1.72], [3.73, 3.96, 5.66], [10.78, 8.01, 5.83], [5.75, 8.13, 7.78], [3.93, 1.49, 2.44]], "Si": [[3.14, 4.93, 6.83], [4.91, 9.49, 8.05], [5.49, 6.52, 7.88], [5.12, 0.74, 9.94], [3.52, 5.26, 9.65], [3.76, 5.68, 3.1], [5.83, 9.81, 1.38], [10.49, 4.92, 2.78], [8.66, 2.36, 2.09], [10.19, 0.32, 6.75], [7.97, 5.95, 6.0], [2.6, 8.03, 1.75], [4.26, 2.44, 5.93], [6.31, 8.98, 4.08], [10.32, 7.51, 1.61], [0.51, 1.13, 1.27], [4.5, 0.52, 3.64], [0.12, 4.84, 5.92], [9.5, 8.25, 6.75]]}}, "density": {"method": "The volume that VASP's r²SCAN+rVV10 gave after the learned potential's quench.", "known_error": "It was 4% from the measured density (root mean square) in 45 oxide glasses and dense films.", "g_per_cm3": 3.33}, "thermal_conductivity": {"method": "Calculated by the harmonic theory of Allen and Feldman, in r²SCAN+rVV10 without spin, by our plane-wave PAW DFT code. That relaxed the cell's atoms again at its volume, to 0.003 eV/Å, and found its force constants by perturbation theory, at 500 eV and Γ. They were interpolated to 4×4×4 wavevectors, with the long-ranged forces of the Born charges. A mode's diffusivity sums its couplings to the others by the heat flux, and we gave that sum's delta function a Gaussian's standard deviation of 1.5 meV, which is four spacings of the lower half of the modes. The modes have Bose–Einstein statistics, and the structure is frozen at every temperature. Anharmonicity, the long free paths of sound waves, any electrons' heat and a film's interfaces are left out.", "known_error": "It usually reads low, and it failed its check on films. For about 55 bulk oxide glasses at room temperature, it gave a median 0.8 of the measured value, and 0.65 to 1.1 for eight in ten. About a quarter of those were measured as diffusivities, which we multiplied by our own heat capacities. For 19 oxide and nitride films the median was 0.8 too, but that range was 0.5 to 1.6, and it predicted the changes between one laboratory's films no better than assuming none. In–Zn and In–Ga–Zn oxides read 0.45 to 0.75, and no oxide of Hf or Zr could be checked. Other temperatures are nearly unchecked, and the cold values can be much lower still, as Si₃N₄'s was at 100 K.", "cautions": ["Some of these results are doubtful; see the notes after them."], "at_300_k_w_per_m_k": 0.846, "along_x_y_and_z_at_300_k_w_per_m_k": [0.838, 0.86, 0.839], "by_temperature_w_per_m_k": {"100 K": 0.381, "150 K": 0.555, "200 K": 0.682, "250 K": 0.776, "300 K": 0.846, "400 K": 0.941, "500 K": 0.999, "600 K": 1.04}, "notes_on_the_results": {"cautions": ["In this cell, some interpolated modes away from Γ are imaginary, and are left out."]}}, "dielectric_response": {"method": "Perturbation theory in r²SCAN+rVV10 by our DFT code, on a shifted 2×2×2 mesh, with the ions' part from the harmonic modes at Γ. One soft mode can dominate that part in a cell.", "known_error": "These weren't themselves checked against measurements. In 356 oxide cells both constants were a median 2% above those of a method in VASP, whose static constant erred by about 25% against measured oxides. That one was 1.6 to 1.8 times too high for five of nine films with much La or Zr, and only 0.4 to 0.6 of the four highest measured constants, those of Nb₂O₅, SrTa₂O₆, LaLuO₃ and a bismuth borate.", "electronic_dielectric_constant": 2.85, "static_dielectric_constant": 10.8, "mean_born_charges_e": {"Al": 2.75, "La": 3.86, "N": -2.16, "O": -1.84, "Si": 3.2}}, "run_times": ["r²SCAN+rVV10 relaxation, perturbation theory with a field and Allen–Feldman sums in our DFT code (99 atoms): 410 s on 16 vCPUs (AMD EPYC)."]}